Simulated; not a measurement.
{"formula": "Na3Ce2ThS6", "space_group": "C2/m", "property": "plasma frequency and Fermi velocity", "method": {"name": "r²SCAN", "program": "The DFT code and BoltzTraP2 26.3.1", "known_error": "In our tests on 28 metals, its plasma frequencies missed the measured ones by 13% in the median and were mostly too high, most of all in the magnets Fe and FeSn, at 1.7 and 2.6 times the measured."}, "notes": ["BoltzTraP2 interpolated the bands from 787 irreducible k-points. The sums over the Fermi surface are at 300 K, without spin–orbit coupling. The plasma frequency is Drude's, unscreened. All electrons are taken to have one mean free path λ, which isn't calculated. Correlations that make electrons heavier are left out.", "These are the figures of the magnetic order that is given, and can change much with that order.", "Where Ce's 4f states lie at the Fermi level, their correlation can make the real velocity and plasma frequency far lower.", "The remaining notes are on the crystal's structure and ground state.", "r²SCAN leaves the 4f electron of trivalent Ce at the Fermi level, which can make an insulator a metal. A partly filled 4f shell has several states in r²SCAN, and a calculation can end in one that is up to 0.1 eV per atom above the lowest.", "r²SCAN can give a metal moments that are too large, or that the real one lacks, and can choose the wrong order."], "caution": "The crystal's structure or ground state is in some doubt; see the notes after the results.", "values": {"plasma_frequency_eV": 0.8, "rms_fermi_velocity_1e5_m_per_s": 0.95, "resistivity_times_mean_free_path_1e-16_ohm_m2": 84.1, "lowest_plasma_frequency_eV": 0.55, "highest_plasma_frequency_eV": 0.94, "resistivity_times_mean_free_path_along_best_axis_1e-16_ohm_m2": 64.4, "resistivity_times_mean_free_path_along_worst_axis_1e-16_ohm_m2": 169}, "structure": {"cell": {"a": 7.159, "b": 12.403, "c": 7.073, "beta": 109.74}, "sites": [["Na", "2a", 0, 0, 0], ["Na", "4g", 0, 0.3322, 0], ["Ce", "4h", 0, 0.1667, 0.5], ["Th", "2d", 0, 0.5, 0.5], ["S", "4i", 0.2539, 0, 0.7373], ["S", "8j", 0.2424, 0.3375, 0.739]], "relaxed_in": "r²SCAN", "starting_structure": "a calculated one from the Alexandria database"}, "ground_state": {"method": "r²SCAN", "program": "dft", "energy_above_hull_meV_per_atom": 32, "magnetic_order": "antiferromagnetic", "kind_of_order_is_decided_in_this_method": false}, "notes_on_the_results": {"notes": ["The plasma frequency is 0.94 eV along b, 0.86 along a and 0.55 normal to the ab plane, with a root mean square of 0.80. On their own k-mesh, these sums have 0.67 states per eV and atom at the Fermi level.", "The resistivity times λ is 64.4 × 10⁻¹⁶ Ω m² along b, 70.3 at 2° from a and 169 at 2° from the normal to the ab plane, with a harmonic mean of 84.1.", "The remaining notes are on the crystal's structure and ground state.", "The magnetic order is undecided, since the lowest states are too close to rank with confidence.", "The ground state's Fermi level lies about 0.3 eV above a gap of about 0.4 eV, with 2 electrons between them for every 24 atoms."]}, "run_times": {"this_property": ["r²SCAN single point with band energies, 8 runs (24 atoms, 144 k-points, spin-polarised): from 2.6 min (bands at 44 k-points) to 12 min (bands at 320 k-points) on 16 vCPUs (Intel Xeon), summing to 60 min.", "BoltzTraP2, band interpolation and Boltzmann transport, 4 runs (24 atoms, 24 bands): from 4 s (44 irreducible k-points) to 8 s (787 irreducible k-points) on 4 vCPUs (AMD EPYC), summing to 21 s.", "Together these used 16 vCPU-hours."]}}